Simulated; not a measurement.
{"formula": "Na2Tl7", "space_group": "P-31m", "property": "electric field gradients and quadrupole couplings", "method": {"name": "r²SCAN", "program": "dft", "known_error": "In our tests on 74 crystals, 83 quadrupole couplings of various elements lay typically 10% from the measured ones, and within 25% four times in five, though small ones can be far off."}, "notes": ["The gradients are for atoms at rest. Vzz is the tensor's principal value of largest size. A coupling is the size of eQVzz/h, for the isotope's tabulated quadrupole moment Q (Stone, IAEA, INDC(NDS)-0833, 2021). A site's number counts its element's sites in the structure's order.", "Spin–orbit coupling is left out, which can move the gradients at and beside Tl. In our tests it moved some heavy elements' by next to nothing, and Bi's in Bi₂Se₃ by over half.", "We haven't compared a gradient at Tl1 and Tl2 with measurement, so the known error doesn't cover it."], "caution": "Some of these results are doubtful; see the notes after them.", "values": {"sites": {"Na": {"Vzz_1e21_V_per_m2": -0.19, "asymmetry": 0.0, "Vzz_axis": "along c", "isotope": "23Na", "quadrupole_coupling_size_MHz": 0.471, "highest_NQR_line_MHz": 0.235}, "Tl1": {"Vzz_1e21_V_per_m2": 8.58, "asymmetry": 0.0}, "Tl2": {"Vzz_1e21_V_per_m2": -7.42, "asymmetry": 0.15}}}, "structure": {"cell": {"a": 6.032, "c": 8.197}, "sites": [["Na", "2c", "1/3", "2/3", 0], ["Tl", "1a", 0, 0, 0], ["Tl", "6k", 0.3336, 0, 0.3316]], "relaxed_in": "r²SCAN", "starting_structure": "a calculated one from the Alexandria database"}, "ground_state": {"method": "r²SCAN", "program": "dft", "energy_above_hull_meV_per_atom": 22, "magnetic_order": "none"}, "notes_on_the_results": {"notes": ["At Tl1 and Tl2, a coarser mesh of k-points may change the gradient by up to a quarter, or by 0.04 × 10²¹ V/m² where it is small."]}, "run_times": {"this_property": ["r²SCAN single point with electric field gradients, 2 runs (9 atoms): 11 s (968 k-points) and 15 s (1,536 k-points) on 16 vCPUs (Intel Xeon)."]}}